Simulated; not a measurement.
{"formula": "LaCoZn2", "space_group": "R3m", "property": "orbital make-up of the electronic states", "method": {"name": "r²SCAN, with Löwdin's projections of the states", "program": "our DFT code", "known_error": "In our tests on 61 crystals, our DFT code and VASP agreed within 0.05 eV on a centre and 1 point on a share nine times in ten, but another choice of orbitals often changes a share by 10 to 60% of itself, and typically moves a centre by 0.1 eV, or by 0.3 for an early metal's d and 0.7 for a metal's p."}, "notes": ["Our DFT code projects the states on free atoms' orbitals, made orthogonal by Löwdin's method, and our own script averages over energy, so counts and shares are approximate.", "A shell's centre is the mean energy of the middle 80% of its filled states, over all its element's atoms, and its marks are the means around their 10% and 90% points. Its count includes its share of the bonds, so a formally empty shell has one too.", "In our tests against measurement (in arXiv:1505.05245 and arXiv:2007.11150), r²SCAN put the d states of Zn and Cd 1.6 to 3.2 eV too high.", "Energies are from the Fermi level, and states are counted down to −12 eV, or −17 for La 5d and Zn 3d. A shell may have gaps between its marks, so its centre is a mean and needn't be a level. Weight in a distant band can pull a mark far out, and the centre too.", "Densities of states are of both spins, and are converged to about 5%, except beside narrow peaks and in dips. Those at the Fermi level are averaged over about 0.1 eV, so beside a steep edge they take in its tail.", "The rest of the states lies in shells that aren't named, such as most elements' outer s, or in no orbital, as between the atoms. Most metals' empty p shells aren't projected on, so their neighbours' counts and shares take in part of that weight.", "The d shell of La is wide enough to take in part of the neighbours' states, so its weight in the filled states and at the Fermi level can be too high.", "The f shell of La is empty in the free atom, so its count is mixed in from other states, and its weight in the filled states and at the Fermi level depends much on the projection.", "The remaining notes are on the crystal's structure and ground state.", "r²SCAN puts the magnetic metals Cr, Fe and Co too low in energy beside many of their compounds, so one that has been made can seem unstable, most of all where that element is among its competing phases.", "r²SCAN can give a metal moments that are too large, or that the real one lacks, and can choose the wrong order."], "caution": "The crystal's structure or ground state is in some doubt; see the notes after the results.", "values": {"filled_shells": {"La 5d": {"electrons_per_atom": 2.6, "centre_eV": -2.0, "lower_mark_eV": -5.7, "upper_mark_eV": -0.3}, "La 4f": {"electrons_per_atom": 0.2, "centre_eV": -1.35, "lower_mark_eV": -4.5, "upper_mark_eV": -0.2}, "Co 3d": {"electrons_per_atom": 7.9, "centre_eV": -1.94, "lower_mark_eV": -3.3, "upper_mark_eV": -0.7}, "Zn 3d": {"electrons_per_atom": 9.9, "centre_eV": -7.46, "lower_mark_eV": -7.9, "upper_mark_eV": -7.0}}, "states_at_the_fermi_level_per_eV_per_atom": 0.62, "mean_states_per_eV_per_atom_in_ranges_from_the_fermi_level": {"−1.5 to 0 eV": 0.91, "−0.3 to 0 eV": 0.64, "0 to 0.3 eV": 0.73, "0 to 1.5 eV": 0.8}, "shares_at_the_fermi_level_percent": {"La 5d": 37, "Co 3d": 29, "La 4f": 4, "Zn 3d": 1, "the rest": 29}, "states_at_the_fermi_level_per_eV_per_atom_of_its_element": {"La 5d": 0.92, "La 4f": 0.1, "Co 3d": 0.71, "Zn 3d": 0.012}}, "structure": {"cell": {"a": 4.287, "c": 14.966}, "sites": [["La", "3a", 0, 0, 0], ["Co", "3a", 0, 0, 0.1933], ["Zn", "3a", 0, 0, 0.5174], ["Zn", "3a", 0, 0, 0.8028]], "relaxed_in": "r²SCAN", "starting_structure": "a calculated one from the Alexandria database"}, "ground_state": {"method": "r²SCAN", "program": "our DFT code", "energy_above_hull_meV_per_atom": 159, "magnetic_order": "antiferromagnetic"}, "notes_on_the_results": {"notes": ["Within 1.5 eV of the Fermi level the density of states, per eV and atom and averaged over about 0.1 eV, is highest (1.43) at −1.25 eV. Within 1.5 eV of the Fermi level it is lowest (0.56) at −0.10 eV.", "The remaining notes are on the crystal's structure and ground state.", "Another structure of this formula, one from Alexandria in space group Cmcm, lies 62 meV per atom below the crystal.", "A non-collinear magnetic order, of which none was calculated, is likely to be lower.", "In its magnetic order, a distortion strains the crystal by up to 1.5% and shifts atoms by up to 0.03 Å, which is averaged out in the structure that is given."]}, "run_times": {"this_property": ["Our DFT code, r²SCAN single point with density of states (16 atoms, 6×6×6 k-mesh, 10×10×10 k-mesh for the density of states, spin-polarised): 5.8 min on 16 vCPUs (Intel Xeon)."]}}